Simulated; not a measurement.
{"material": "amorphous SiO₂/largely crystalline HfO₂ with an oxide layer of 75% Zr and 25% Gd", "family": "dipole layers between amorphous silica and largely crystalline hafnia", "design": {"dopant": "Gd", "codopant": "Zr", "share": 75}, "added_cations_1e14_per_cm2": {"Gd": 1.81, "Zr": 5.44}, "method": "Learned potentials made this structure. NEP89 quenched the two films, and PET-MAD relaxed them, and then, with every mass set to 25 u, melted the middle of the stack at 5000 K, held it at 3200 K for 4.5 ps, cooled it to 1400 K in 9 ps and then to 100 K, and relaxed it. r²SCAN in VASP at 420 eV (PAW, Γ point, dipole correction) then relaxed it for up to 12 steps, towards 0.12 eV/Å. Atoms tagged 0 stayed where the potentials put them, and those tagged 2 moved as one body. A threshold shift is the vacuum step of a blank, which is the same stack with a layer of HfO₂, less this stack's. The learned potential is poor for open 4f shells, so it melted Y in place of Gd, and only the DFT relaxation tells the two apart. There Gd is trivalent, with its 4f electrons held in the core, so their levels are left out of the gap. Our DFT code has no PAW file of Eu, Gd or Yb with 4f in the core, so VASP calculated these cells. The undoped ones are our DFT code's.", "check_against_measurements": "This method missed its check: for six elements, differences between mean shifts were 0.32 V off, where 0.25 was allowed and predicting no change gives 0.44. That supports a large change's direction, and not its size. The other quantities are unchecked. Measured with Gd alone, in other stacks: about −0.35 V from a cap of unknown dose, though +0.11 V without the gate's silicon overlayer (Caraveo-Frescas et al., Applied Physics Letters, 2012). No measured shift was compared for Zr.", "limits": "There is no silicon channel, gate metal or fixed charge, and the layer was put at the interface by hand. The potentials have no explicit long-range electrostatics. PET-MAD's energies favour large dipoles more than r²SCAN's do, so it probably exaggerates differences between layers. The slab's free faces can set its gap. The melt's height is fixed by an assumed volume for each oxide, which the added thickness mostly repeats.", "note": "This is one small glass. Its step scatters from glass to glass by 0.6 to 1.2 V, depending on the layer, so only the mean of many is a prediction. A state's shares are of its weight inside VASP's PAW spheres, and another division would give other shares.", "zero_of_the_shifts": "The blank only adds HfO₂ to HfO₂, which should shift nothing, yet its vacuum step lies 0.26 ± 0.05 V from that of the stack with no layer, for an unknown cause. So the zero of these shifts is unsure by about that much, and those from the blank were mostly more negative than the measured ones. This layer's mean shift is negative from the blank and positive from the stack with no layer, so the calculation doesn't show which way it moves a threshold.", "threshold_shift_of_all_cells_V": {"mean": -0.094, "standard_error": 0.072, "cells": 128, "mean_from_the_stack_with_no_layer": 0.171}, "r2SCAN": {"vacuum_step_hafnia_less_silica_eV": -0.463, "slab_gap_eV": 3.987, "highest_filled_state_shares": {"Si": 0.0, "O": 0.92, "Hf": 0.05, "Zr": 0.02, "Gd": 0.02}, "lowest_empty_state_shares": {"Si": 0.37, "O": 0.6, "Hf": 0.0, "Zr": 0.03, "Gd": 0.0}, "threshold_shift_V": -1.315, "largest_force_left_eV_per_angstrom": 0.382, "dopants": {"Gd": {"effective_coordination_number": 5.21, "oxygen_bond_angstrom": 2.306, "share_of_its_oxygens_on_Si": 0.33, "share_of_its_oxygens_on_Hf": 0.5}, "Zr": {"effective_coordination_number": 4.89, "oxygen_bond_angstrom": 2.063, "share_of_its_oxygens_on_Si": 0.45, "share_of_its_oxygens_on_Hf": 0.48}}, "Si_O_Si_bridges": 41, "oxygens_on_one_Si": 13, "O_O_bonds": 0}, "structure_from_the_learned_potentials": {"cell_angstrom": [10.5, 10.5, 29.0], "elements": "Si O O Si O O O O O O O O O O Si O O O O Si O Si O Si O O O Si O O Si O Si Si O O O O O Si O O Si Si Si Si Si O O O O O O Si Si O O O Si Si Si Si O O O O O O Si Si O O O O O Hf O O Hf Hf O O O Hf Hf O Hf O Hf O O Hf O O O O O O O O O O Hf Hf O Hf O Hf Hf Hf O O Hf O O O O O O O O Hf O O O O O O Hf O O Hf O Hf Hf O Hf O Hf Hf Hf O O O O Zr O O O Zr Gd O O Zr O O Zr Gd O O Zr O O O Zr O O", "tags": "01100000110010110111111101010010011001101110101111100110110000110000011012222112121222122211122222122121112111112111221112112121122211112221212211111111111111111111111", "positions_angstrom": [[5.218, 5.362, 7.9], [0.333, 7.968, 9.973], [10.18, 2.116, 9.111], [4.324, 3.213, 6.011], [1.137, 1.319, 5.827], [6.629, 0.207, 6.03], [0.399, 10.289, 7.981], [4.559, 6.758, 7.341], [0.516, 4.665, 9.381], [4.432, 2.364, 11.263], [2.836, 3.386, 5.37], [2.194, 7.564, 6.557], [2.05, 1.396, 12.062], [7.838, 1.337, 8.147], [0.972, 3.103, 9.075], [8.875, 6.156, 10.046], [4.456, 1.588, 6.14], [9.141, 9.9, 9.45], [5.644, 8.809, 13.246], [8.91, 1.491, 12.538], [5.301, 5.358, 9.49], [4.162, 10.06, 9.32], [3.032, 0.641, 9.718], [5.24, 5.309, 11.114], [0.028, 6.51, 5.409], [2.096, 2.239, 14.506], [10.154, 7.907, 7.562], [1.43, 2.479, 13.081], [5.563, 3.87, 5.135], [4.366, 4.037, 7.434], [3.013, 1.845, 10.81], [4.326, 9.26, 6.189], [7.028, 4.199, 5.837], [9.841, 5.632, 8.956], [0.424, 8.772, 12.873], [3.38, 8.829, 8.553], [7.637, 2.713, 6.045], [4.874, 9.689, 10.753], [3.72, 5.098, 11.657], [1.472, 2.885, 6.106], [7.12, 8.171, 16.483], [9.097, 0.019, 13.175], [4.613, 9.776, 12.378], [0.607, 7.782, 6.239], [1.946, 8.168, 13.207], [0.201, 0.11, 6.36], [10.077, 9.597, 14.089], [1.6, 4.071, 12.763], [10.26, 2.367, 13.021], [5.442, 3.557, 14.616], [7.706, 2.273, 13.248], [1.792, 2.91, 7.697], [9.182, 0.542, 6.049], [6.384, 7.369, 12.909], [8.934, 1.036, 9.379], [9.522, 5.233, 7.458], [6.208, 4.238, 11.796], [3.147, 5.558, 14.299], [10.381, 8.952, 8.794], [7.81, 1.194, 6.545], [5.103, 0.162, 6.582], [3.623, 8.076, 7.128], [2.099, 3.002, 10.175], [8.57, 1.425, 10.935], [5.194, 0.178, 8.189], [0.514, 9.245, 5.525], [6.644, 5.122, 7.132], [0.252, 3.848, 5.633], [9.777, 5.136, 5.871], [2.614, 5.349, 12.793], [3.125, 9.14, 12.669], [8.309, 4.967, 5.149], [0.264, 9.872, 20.225], [5.476, 8.471, 22.04], [5.477, 5.752, 21.856], [1.979, 7.007, 23.437], [1.978, 5.753, 21.856], [1.846, 9.904, 18.123], [9.048, 5.934, 19.76], [5.474, 1.751, 23.429], [7.168, 9.887, 20.139], [3.724, 0.458, 23.794], [3.91, 7.701, 16.501], [7.225, 9.589, 22.326], [0.226, 4.344, 22.343], [1.973, 3.226, 22.047], [3.653, 8.466, 18.454], [7.223, 2.899, 23.863], [8.973, 1.751, 23.431], [8.976, 3.23, 22.05], [5.476, 2.33, 18.119], [2.286, 6.361, 16.029], [7.146, 1.88, 20.038], [7.225, 8.153, 23.859], [1.969, 0.503, 21.842], [8.98, 5.758, 21.862], [8.973, 0.504, 21.843], [1.978, 8.473, 22.039], [0.223, 7.174, 20.013], [0.224, 2.898, 23.865], [5.474, 0.5, 21.841], [0.087, 2.958, 16.237], [3.726, 4.341, 22.336], [2.021, 0.78, 19.678], [0.191, 4.614, 20.241], [5.538, 5.995, 19.725], [3.728, 8.155, 23.858], [1.864, 5.922, 19.727], [7.242, 3.335, 18.611], [0.1, 3.299, 18.15], [5.485, 9.937, 18.014], [8.772, 2.094, 18.143], [5.477, 7.005, 23.438], [3.626, 0.099, 15.869], [3.566, 7.065, 19.908], [3.836, 4.585, 19.997], [7.223, 0.457, 23.798], [3.729, 5.71, 23.81], [6.021, 6.601, 14.295], [3.715, 9.842, 20.091], [3.692, 1.893, 19.874], [3.727, 9.59, 22.322], [7.213, 4.594, 20.226], [0.275, 1.847, 19.656], [7.227, 5.71, 23.816], [5.468, 7.547, 18.521], [8.977, 8.476, 22.048], [0.198, 5.942, 15.802], [8.932, 0.776, 19.703], [5.476, 3.226, 22.044], [0.234, 5.711, 23.819], [1.973, 1.751, 23.43], [8.968, 4.602, 18.249], [5.417, 0.772, 19.625], [7.224, 8.599, 18.496], [7.38, 7.104, 19.92], [0.228, 9.592, 22.324], [0.221, 0.457, 23.799], [8.979, 7.008, 23.444], [0.223, 8.656, 18.627], [7.226, 4.344, 22.341], [2.189, 2.059, 17.83], [3.724, 2.899, 23.859], [0.231, 8.154, 23.858], [9.033, 9.812, 18.297], [1.95, 0.973, 16.022], [0.507, 10.427, 15.081], [1.986, 7.919, 14.774], [5.648, 6.803, 11.599], [8.775, 6.946, 16.036], [9.684, 4.191, 14.675], [3.759, 4.864, 16.667], [9.753, 5.615, 12.962], [5.727, 2.597, 12.878], [9.148, 7.317, 18.013], [1.811, 7.312, 17.997], [3.715, 3.478, 18.264], [5.216, 9.171, 15.65], [7.862, 5.179, 15.617], [4.976, 0.651, 13.117], [9.679, 7.08, 11.812], [1.818, 6.749, 12.37], [9.305, 8.444, 14.874], [1.764, 4.596, 18.223], [5.593, 5.156, 15.657], [5.949, 4.897, 17.951], [7.921, 7.65, 12.505]]}, "structure_after_r2SCAN": {"cell_angstrom": [10.5, 10.5, 29.0], "elements": "Si O O Si O O O O O O O O O O Si O O O O Si O Si O Si O O O Si O O Si O Si Si O O O O O Si O O Si Si Si Si Si O O O O O O Si Si O O O Si Si Si Si O O O O O O Si Si O O O O O Hf O O Hf Hf O O O Hf Hf O Hf O Hf O O Hf O O O O O O O O O O Hf Hf O Hf O Hf Hf Hf O O Hf O O O O O O O O Hf O O O O O O Hf O O Hf O Hf Hf O Hf O Hf Hf Hf O O O O Zr O O O Zr Gd O O Zr O O Zr Gd O O Zr O O O Zr O O", "tags": "01100000110010110111111101010010011001101110101111100110110000110000011012222112121222122211122222122121112111112111221112112121122211112221212211111111111111111111111", "positions_angstrom": [[5.218, 5.362, 7.9], [0.415, 8.054, 9.998], [10.203, 2.053, 9.144], [4.324, 3.213, 6.011], [1.137, 1.319, 5.827], [6.629, 0.207, 6.03], [0.399, 10.289, 7.981], [4.559, 6.758, 7.341], [0.394, 4.592, 9.433], [4.563, 2.37, 11.073], [2.836, 3.386, 5.37], [2.194, 7.564, 6.557], [2.217, 1.383, 11.945], [7.838, 1.337, 8.147], [0.968, 3.078, 9.086], [8.828, 6.313, 9.935], [4.456, 1.588, 6.14], [9.11, 9.862, 9.413], [5.834, 9.012, 12.982], [8.965, 1.412, 12.493], [5.323, 5.347, 9.463], [4.097, 10.115, 9.266], [3.001, 0.766, 9.529], [5.286, 5.343, 11.068], [0.028, 6.51, 5.409], [2.155, 1.872, 14.432], [10.154, 7.907, 7.562], [1.541, 2.361, 13.042], [5.563, 3.87, 5.135], [4.366, 4.037, 7.434], [3.1, 1.921, 10.679], [4.326, 9.26, 6.189], [7.028, 4.199, 5.837], [9.755, 5.562, 8.963], [0.497, 8.779, 12.827], [3.38, 8.829, 8.553], [7.637, 2.713, 6.045], [4.716, 9.786, 10.729], [3.782, 5.029, 11.606], [1.472, 2.885, 6.106], [7.068, 7.995, 16.291], [9.072, -0.047, 13.167], [4.587, 9.88, 12.349], [0.607, 7.782, 6.239], [1.978, 8.094, 13.229], [0.201, 0.11, 6.36], [10.027, 9.457, 14.046], [1.743, 3.977, 12.87], [10.386, 2.219, 12.826], [5.331, 3.689, 14.311], [7.86, 2.358, 13.225], [1.792, 2.91, 7.697], [9.182, 0.542, 6.049], [6.411, 7.492, 12.692], [8.925, 1.0, 9.367], [9.522, 5.233, 7.458], [6.327, 4.311, 11.696], [3.297, 5.649, 14.194], [10.381, 8.952, 8.794], [7.81, 1.194, 6.545], [5.103, 0.162, 6.582], [3.623, 8.076, 7.128], [2.131, 3.094, 10.162], [8.529, 1.352, 10.92], [5.194, 0.178, 8.189], [0.514, 9.245, 5.525], [6.644, 5.122, 7.132], [0.252, 3.848, 5.633], [9.777, 5.136, 5.871], [2.692, 5.311, 12.747], [3.226, 9.086, 12.85], [8.309, 4.967, 5.149], [0.132, 9.971, 19.888], [5.359, 8.542, 21.645], [5.36, 5.824, 21.461], [1.862, 7.078, 23.042], [1.862, 5.824, 21.461], [1.597, 10.015, 17.846], [8.934, 6.015, 19.403], [5.357, 1.822, 23.034], [7.111, 9.998, 19.839], [3.607, 0.53, 23.399], [4.043, 7.226, 16.272], [7.108, 9.66, 21.931], [0.11, 4.415, 21.948], [1.856, 3.298, 21.652], [3.481, 8.574, 17.96], [7.106, 2.97, 23.468], [8.856, 1.823, 23.037], [8.859, 3.301, 21.656], [5.36, 2.475, 17.791], [2.119, 6.131, 15.959], [7.043, 1.994, 19.638], [7.108, 8.224, 23.465], [1.852, 0.574, 21.448], [8.863, 5.829, 21.467], [8.856, 0.576, 21.448], [1.861, 8.545, 21.644], [0.136, 7.253, 19.708], [0.107, 2.969, 23.47], [5.357, 0.572, 21.447], [-0.086, 3.007, 15.849], [3.609, 4.412, 21.941], [1.882, 0.866, 19.374], [0.06, 4.674, 19.835], [5.379, 6.197, 19.356], [3.611, 8.226, 23.463], [1.74, 6.008, 19.375], [7.104, 3.485, 18.232], [-0.057, 3.39, 17.723], [5.784, 10.184, 17.605], [8.652, 2.262, 17.8], [5.36, 7.076, 23.044], [3.52, -0.568, 16.158], [3.4, 7.118, 19.43], [3.646, 4.66, 19.679], [7.106, 0.528, 23.404], [3.612, 5.781, 23.416], [5.922, 6.844, 14.097], [3.622, 9.894, 19.606], [3.59, 1.915, 19.538], [3.61, 9.661, 21.927], [7.106, 4.688, 19.838], [0.154, 1.941, 19.26], [7.11, 5.781, 23.421], [5.326, 7.917, 18.392], [8.86, 8.547, 21.653], [0.07, 5.807, 15.538], [8.817, 0.904, 19.342], [5.36, 3.297, 21.649], [0.117, 5.782, 23.424], [1.856, 1.822, 23.035], [8.828, 4.781, 17.797], [5.38, 0.83, 19.239], [7.182, 8.723, 18.195], [7.259, 7.169, 19.557], [0.111, 9.663, 21.929], [0.104, 0.528, 23.404], [8.862, 7.08, 23.049], [0.075, 8.732, 18.326], [7.109, 4.415, 21.946], [2.051, 2.081, 17.5], [3.607, 2.97, 23.465], [0.114, 8.226, 23.463], [8.942, 9.94, 17.959], [1.975, 0.634, 15.97], [0.386, 10.241, 15.143], [1.877, 7.796, 14.778], [5.595, 6.884, 11.456], [8.732, 6.717, 15.884], [9.379, 4.05, 14.252], [3.569, 4.596, 16.342], [9.824, 5.527, 12.617], [5.809, 2.659, 12.742], [9.087, 7.407, 17.777], [1.678, 7.444, 17.603], [3.575, 3.456, 18.018], [5.327, 8.846, 15.351], [7.64, 5.136, 15.277], [4.911, 0.761, 13.098], [9.746, 7.141, 11.692], [1.883, 6.708, 12.324], [9.228, 8.229, 14.657], [1.576, 4.789, 17.766], [5.296, 5.338, 15.434], [5.78, 5.116, 17.621], [7.951, 7.661, 12.301]]}, "run_times": ["melt and quench of 2 cells with the learned potential PET-MAD, 64 runs (167 atoms): 2,199 to 8,080 s each on 4 vCPUs (AMD EPYC, Intel Xeon).", "r²SCAN relaxation in VASP, 128 runs (167 atoms): 835 to 5,429 s each on 16 vCPUs (AMD EPYC, Intel Xeon).", "HSE06 single point in VASP, 4 runs (167 atoms): 1,705 to 3,071 s each on 16 vCPUs (AMD EPYC, Intel Xeon)."]}